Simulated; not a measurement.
{"formula": "Tl4Pu3TiS8", "space_group": "R-3m", "property": "band gap", "method": {"name": "HSE06, without phonons or spin–orbit coupling", "program": "dft", "known_error": "We have no test on such magnets, and in our tests on four magnetic dioxides of actinides HSE06 missed the measured gap by 0.3 eV on average."}, "notes": ["Whether the gap is direct is left open, since the calculated cell is nearly 4 copies of a smaller one, whose bands it folds together.", "HSE06 can hold up moments and open a false gap in a compound that is really a metal, as many with one d electron or a mixed valence are.", "Spin–orbit coupling, which is left out, splits a partly filled f shell, and may change this gap markedly.", "The remaining notes are on the crystal's structure and ground state.", "A partly filled 5f shell has several states in r²SCAN, and a calculation can end in one that is up to 0.1 eV per atom above the lowest, with another gap and another ranking of the magnetic orders.", "r²SCAN puts the filled 5f levels of plutonium too high and the empty ones too low, so the real gap may be much wider than r²SCAN's.", "r²SCAN+rVV10 can choose the wrong magnetic order, or give one to a crystal that really has none."], "caution": "The crystal's structure or ground state is in some doubt; see the notes after the results.", "structure": {"cell": {"a": 7.956, "c": 22.231}, "sites": [["Tl", "3a", 0, 0, 0], ["Tl", "9e", 0.5, 0, 0], ["Pu", "9d", 0.5, 0, 0.5], ["Ti", "3b", 0, 0, 0.5], ["S", "6c", 0, 0, 0.2357], ["S", "18h", 0.1549, 0.8451, 0.5646]], "relaxed_in": "r²SCAN+rVV10", "starting_structure": "a calculated one from the Alexandria database"}, "values": {"band_gap_eV": 1.82, "gap_type": null, "least_direct_gap_eV": null, "band_gap_with_spin_orbit_eV": null}, "ground_state": {"method": "r²SCAN+rVV10", "program": "dft", "energy_above_hull_meV_per_atom": 38, "band_gap_eV": 0.38, "band_gap_with_spin_orbit_eV": 0.36, "magnetic_order": "ferromagnetic", "kind_of_order_is_decided_in_this_method": false}, "notes_on_the_results": {"notes": ["HSE06 with spin–orbit coupling isn't set up here for magnets. The change that the coupling makes in r²SCAN+rVV10 would leave a gap of 1.80 eV, but what it does to this partly filled shell there needn't hold in HSE06.", "The remaining notes are on the crystal's structure and ground state.", "The ground state's moments on plutonium are the spins alone, without the orbital moments that spin–orbit coupling brings. The real moments on plutonium, and their order, may be quite different, or they may vanish.", "The magnetic order is undecided, since the lowest states are too close to rank with confidence."]}, "run_times": {"this_property": ["HSE06 single point with band energies, 2 runs (16 atoms, 25 k-points, bands at 5 k-points, spin-polarised): 11 to 20 min each on 16 vCPUs (Intel Xeon).", "PBEsol+U single point, 6 runs (16 atoms, 2×2×2 k-mesh, spin-polarised): 27 s to 5.7 min each on 4 vCPUs (Intel Xeon), summing to 14 min.", "PBEsol+U search for the lowest filling of the orbitals (16 atoms, 2×2×2 k-mesh, spin-polarised, light settings): 13 min on 4 vCPUs (Intel Xeon).", "Together these used 10 vCPU-hours."]}}